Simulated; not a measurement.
{"defect": "Si in place of Hf", "place": "2.5 Å into the amorphous HfO₂ from interface 1, amorphous InGaZn₄O₇ under amorphous HfO₂", "stack": "amorphous HfO₂ on amorphous InGaZn₄O₇", "series": ["Si on the Hf site of amorphous HfO₂ in a stack of amorphous HfO₂ on amorphous InGaZn₄O₇, by its depth at interface 1, amorphous InGaZn₄O₇ under amorphous HfO₂"], "model": "The clean cell has 263 atoms and is 11.0 × 11.0 Å in the plane. It repeats 14 Å of amorphous InGaZn₄O₇ and 12 Å of amorphous HfO₂, with no vacuum. The periodic stack has 14 Å of amorphous InGaZn₄O₇ and 12 Å of amorphous HfO₂, with two abrupt interfaces and no hydrogen. Both glasses were melted and quenched together, with walls to keep their cations from mixing, on the learned potential NEP89, and then annealed on the learned potential PET-MAD, while a restraint kept the layers from polarising along the normal. This one was chosen from 10 that r²SCAN relaxed, by their energies, gaps, built-in fields and odd coordinations. r²SCAN aged it by keeping whichever of 560 local disturbances lowered it, and relaxed its atoms and its period at a fixed area. It is one model of many possible local structures.", "method": "Plane-wave PAW DFT in our DFT code, with waves that fade out about a cutoff of 510 eV and end at 561, the one k-point (¼, ¼, ¼) and 0.01 eV of Gaussian smearing. The meta-GGA r²SCAN and the screened hybrid HSE06 each relaxed all the atoms, at a fixed lattice. The learned potential PET-MAD, which knows no charge, relaxed 48 starts near this site and proposed 18 forms. Rough neutral single points, and then the relaxed states' orbitals, suggested which charges could be stable with the Fermi level between about 0.0 and 4.1 eV on HSE06's scale below. No charge past ±4 was tried, nor past ±2 in a cell that differs from the clean one only by an O atom or an added H. r²SCAN relaxed the likeliest forms, and some that were built by rule, with the charge +2, +1, 0 or −1. In each charge that it held, it also relaxed any new form among the lowest two that another learned potential found from those forms and 32 or more distortions. That search had two rounds, whose starts and forms are counted together, repeats included. The second had more and other distortions, and handed up to twice as many forms to r²SCAN. HSE06 relaxed the lowest of them and further starts, with the charge +2, +1, 0 or −1. Each charge's lowest state was then solved again, in every functional, with a free spin and a search for lower electronic states. A charge counts only if it stays at the defect. Its periodic images are removed by this study's own solution of Komsa and Pasquarello's model, with a Gaussian charge and a fitted dipole between layers of calculated permittivity, lined up at the far atoms. As a check, HSE06 relaxed each state again in a cell of twice the area, without that search. A layer's band edges are calculated apart, in the same functional on a k-mesh, and lined up by the potential at its inner atoms. They are the bulk material's, and lack a thin layer's confinement, though a monolayer's are those of the lone sheet. A crystal's have r²SCAN's shift from spin–orbit coupling, which nothing else has, and a glass's lie in the tails of its bands. No energy has vibrations or temperature.", "known_errors": "Against 10 measured levels of dangling bonds at Si and SiC under SiO₂, HSE06 was 0.58 eV off on average (28% of the gap). That failed our check, as it did no better between like cases than predicting no change. On Si its +1/0 levels were on average 0.31 eV too low (28%), and its 0/−1 levels 0.13 eV too high (12%). On SiC those of a C adatom over a second-layer C, which may not be the measured centre, were 2.01 eV too high (62%). Against 46 measured levels of main-group defects in bulk crystals, placed in the middle of such stacks' channels, HSE06 gave a value for 43, and was 0.13 eV off on average (7% of the gap). That missed our marks, but beat predicting no change between like cases. Against 24 measured levels of transition metals placed likewise, HSE06 was 0.18 eV off on average (13% of the gap). That passed our check. Against 9 measured levels in insulators, which are less surely assigned, HSE06 gave a value for 7, and was 0.54 eV off on average (8% of the insulator's calculated gap), mostly too low. That missed our marks, but beat predicting no change between like cases. Against 36 measured valence offsets at insulators, HSE06 was 0.73 eV off on average (36% of their size), mostly too low. That missed our marks, but beat predicting no change between like cases. HSE06's isotropic hyperfine couplings were a median of 22% from 9 measured ones. That missed our marks, but beat predicting no change between like cases. A 4×4 k-mesh moved r²SCAN's formation energies of seven defects by up to 0.03 eV (about 1%) in a stack on Si that is 12 Å wide, and a Si vacancy's by 0.18 eV (about 5%) in one of 11 Å. The search for forms had one round unless the method says two, and it can miss a lower one, above all in a glass. After one round, a harder search put some charge over 0.1 eV lower in r²SCAN in 18 of 70 random defects, by 0.55 eV on average (19% of those formation energies) and up to 1.3. After two, a third round did so in 8 of 50 others, by 0.47 eV on average (23% of those formation energies) and up to 1.0. A state with fewer than two unpaired electrons had our DFT code's light search for lower electronic states, and its standard one lowered none of 180 such states. In 139 defects, VASP's r²SCAN levels on the same structures differed by 0.02 eV on average (0.8% of the first layer's HSE06 gap).", "notes": ["In HSE06 these atoms have left their sites in the clean stack, by up to 2.0 Å: in charge +2 and +1, O117, O199 and O241; in charge 0, O117, O199, O210 and O241. The energies and levels of such a charge include that rearrangement.", "In charge 0 the atoms ended in different forms in HSE06 and r²SCAN, so part of their difference is one of structure.", "In HSE06's charge +2 the stack's own anions have bonded to each other (O77–O184), which takes two holes. A level that makes such a bond may be the stack's own, and the search reaches it beside only some defects.", "In HSE06's charge +2, +1 and 0 the atoms that have moved or rebonded reach nearly or right across the cell, so that form may need its own periodic images. ", "The defect may have further levels in its own layer's wider gap, since a charge whose orbital lies in the bands of amorphous InGaZn₄O₇ can't be kept on it here.", "In HSE06 the valence band of amorphous HfO₂ reaches into the gap of amorphous InGaZn₄O₇, to 0.22 eV, so a level or a Fermi level under that lies in that band."], "conventions": "Edges, levels and orbitals count from each functional's own valence edge of amorphous InGaZn₄O₇, where that layer comes nearest to the defect. A formation energy has the Fermi level there, and exchanges atoms with Si and hcp Hf. A solid element has its r²SCAN structure, a dense k-mesh, and no spin unless it's Cr, Mn, Fe, Co or Ni. A hybrid's energy for a metal is a doubtful zero, as the program often warned there of an unstable state, and its search lowered Co and Ni by 0.1 to 0.3 eV an atom. Atoms keep their numbers in the clean stack. The near atoms' places count from the defect's centre, with z across the layers. Each is at its periodic image nearest that, so a bond may cross the cell's edge. An IAO charge is an atom's charge in our DFT code's intrinsic atomic orbitals. A distortion includes any shift of whole layers against each other, which so small a cell can exaggerate.", "the_site_in_the_clean_stack_in_HSE06": {"atoms": [{"atom": "Hf182", "bonds_angstrom": ["O 1.971", "O 2.056", "O 2.090", "O 2.216", "O 2.221", "O 2.223", "O 2.524"], "iao_charge": 1.56}]}, "band_edges_eV": {"HSE06": {"amorphous InGaZn₄O₇": {"valence": 0.0, "conduction": 2.47}, "amorphous HfO₂": {"valence": 0.22, "conduction": 5.78}}, "HISS": {"amorphous InGaZn₄O₇": {"valence": 0.0, "conduction": 3.4}, "amorphous HfO₂": {"valence": 0.26, "conduction": 6.62}}, "TASK": {"amorphous InGaZn₄O₇": {"valence": 0.0, "conduction": 2.25}, "amorphous HfO₂": {"valence": 0.05, "conduction": 5.36}}, "r²SCAN": {"amorphous InGaZn₄O₇": {"valence": 0.0, "conduction": 1.32}, "amorphous HfO₂": {"valence": 0.09, "conduction": 4.54}}}, "lowest held charges as the Fermi level rises through the gap of amorphous InGaZn₄O₇": {"HSE06": ["+2", "0"], "HISS": ["+2", "0"], "TASK": ["+2", "0"], "r²SCAN": ["+2", "0"]}, "charge_transition_levels": [{"charges": "+2/+1", "eV": {"HSE06": 1.88, "HISS": 2.39, "TASK": 0.54, "r²SCAN": 0.72}, "against amorphous InGaZn₄O₇": {"in the gap": ["HSE06", "HISS", "TASK", "r²SCAN"]}, "in_HSE06": {"both_charges_can_be_the_lowest": false, "mass_weighted_distortion_angstrom_root_u": 10.0, "note": "The two charges differ in their bonds, so the distortion and any relaxation energy include that rebonding, which may have a barrier.", "from the edges of amorphous InGaZn₄O₇, eV": {"over_valence": 1.88, "under_conduction": 0.59}, "from the edges of amorphous HfO₂, eV": {"over_valence": 1.66, "under_conduction": 3.9}}}, {"charges": "+2/0", "eV": {"HSE06": 1.62, "HISS": 2.12, "TASK": 0.49, "r²SCAN": 0.63}, "against amorphous InGaZn₄O₇": {"in the gap": ["HSE06", "HISS", "TASK", "r²SCAN"]}, "in_HSE06": {"both_charges_can_be_the_lowest": true, "mass_weighted_distortion_angstrom_root_u": 20.3, "note": "The two charges differ in their bonds, so the distortion and any relaxation energy include that rebonding, which may have a barrier.", "from the edges of amorphous InGaZn₄O₇, eV": {"over_valence": 1.62, "under_conduction": 0.85}, "from the edges of amorphous HfO₂, eV": {"over_valence": 1.4, "under_conduction": 4.16}}}, {"charges": "+1/0", "eV": {"HSE06": 1.36, "HISS": 1.84, "TASK": 0.44, "r²SCAN": 0.55}, "against amorphous InGaZn₄O₇": {"in the gap": ["HSE06", "HISS", "TASK", "r²SCAN"]}, "in_HSE06": {"both_charges_can_be_the_lowest": false, "mass_weighted_distortion_angstrom_root_u": 13.2, "note": "The two charges differ in their bonds, so the distortion and any relaxation energy include that rebonding, which may have a barrier.", "from the edges of amorphous InGaZn₄O₇, eV": {"over_valence": 1.36, "under_conduction": 1.11}, "from the edges of amorphous HfO₂, eV": {"over_valence": 1.13, "under_conduction": 4.42}, "at the fixed atoms of charge +1": {"vertical_level_eV": 3.11, "relaxation_energy_eV": 1.75}, "at the fixed atoms of charge 0": {"vertical_level_eV": 0.32}}}], "U = E(q+1) + E(q−1) − 2E(q), in eV, by q": {"+1": {"HSE06": -0.53, "HISS": -0.55, "TASK": -0.1, "r²SCAN": -0.16}}, "charge_states": [{"charge": "+2", "formation_energy_eV": {"HSE06": -0.43, "HISS": -1.43, "r²SCAN": 1.81}, "in_HSE06": {"net_spin_moment_mu_B": 0, "atoms": [{"atom": "Si264", "bonds_angstrom": {"O213": 1.613, "O136": 1.653, "O199": 1.669, "O117": 1.693}, "bond_angles_degrees": [97.6, 104.1, 104.4, 111.1, 115.2, 124.9], "iao_charge": 1.69}, {"atom": "Ga9", "bonds_angstrom": {"O92": 1.803, "O83": 1.835, "O91": 1.849, "O122": 1.856}, "bond_angles_degrees": [102.5, 102.6, 107.7, 108.6, 116.9, 117.1], "iao_charge": 0.98, "iao_charge_in_the_clean_stack": 0.96}, {"atom": "O241", "bonds_angstrom": {"Zn32": 1.941, "Hf167": 2.035, "Hf176": 2.182}, "bond_angles_degrees": [100.0, 127.2, 129.3], "iao_charge": -0.96, "iao_charge_in_the_clean_stack": -0.92}, {"atom": "Zn26", "bonds_angstrom": {"O78": 1.911, "O127": 1.928, "O129": 1.971}, "bond_angles_degrees": [93.8, 117.6, 135.2], "iao_charge": 1.49, "iao_charge_in_the_clean_stack": 1.5}, {"atom": "O192", "bonds_angstrom": {"Hf161": 2.091, "Hf167": 2.1, "Hf145": 2.134}, "bond_angles_degrees": [103.8, 109.2, 146.2], "iao_charge": -0.82, "iao_charge_in_the_clean_stack": -0.91}, {"atom": "Zn32", "bonds_angstrom": {"O241": 1.941, "O81": 2.014, "O190": 2.022, "O117": 2.128}, "bond_angles_degrees": [85.0, 90.1, 104.3, 110.5, 116.4, 146.5], "iao_charge": 1.5, "iao_charge_in_the_clean_stack": 1.52}, {"atom": "O92", "bonds_angstrom": {"Ga9": 1.803, "Zn53": 1.954, "In14": 2.141}, "bond_angles_degrees": [101.5, 108.8, 131.9], "iao_charge": -0.98, "iao_charge_in_the_clean_stack": -1.02}, {"atom": "Zn37", "bonds_angstrom": {"O137": 1.939, "O127": 1.986, "O220": 2.009, "O117": 2.033}, "bond_angles_degrees": [89.9, 97.9, 102.9, 113.0, 120.0, 134.3], "iao_charge": 1.49, "iao_charge_in_the_clean_stack": 1.5}], "new_bonds_angstrom": {"Zn46–O245": 2.26, "O71–Hf170": 2.48, "O77–O184": 1.44, "O80–Hf167": 2.09, "O117–Hf175": 2.4, "O117–Si264": 1.69, "O133–Hf144": 2.38, "O136–Hf168": 2.65, "O136–Si264": 1.65, "Hf145–O192": 2.13, "Hf150–O243": 2.65, "Hf158–O210": 2.07, "Hf161–O199": 2.3, "Hf168–O210": 2.05, "Hf171–O227": 2.56, "Hf176–O241": 2.18, "Hf181–O237": 2.2, "O199–Si264": 1.67, "O213–Si264": 1.61}, "broken_bonds_angstrom": {"Ga9–O241": 4.14, "Zn26–O192": 2.51, "Zn32–O92": 3.05, "Zn37–O210": 4.02, "O72–Hf178": 3.06, "O80–Hf159": 3.44, "O117–Hf167": 3.91, "O136–Hf161": 3.1, "Hf145–O201": 2.97, "Hf146–O224": 3.21, "Hf150–O196": 3.18, "Hf168–O218": 3.31, "Hf169–O241": 3.64, "Hf176–O199": 3.92, "Hf178–O237": 3.15, "Hf181–O251": 3.32}, "largest_move_of_a_host_atom_angstrom": {"within 5 Å": 2.1, "beyond": 0.83}, "included_correction_for_periodic_images_eV": 0.02, "near_atoms_angstrom": {"Si264": [-0.32, 0.24, 0.03], "O199": [-0.18, -1.42, -0.11], "O117": [0.38, 0.84, -1.39], "O213": [0.34, 1.13, 1.2], "O136": [-1.97, 0.32, 0.08], "O233": [-1.18, -1.31, 2.28], "Zn32": [2.41, 0.21, -1.6], "O210": [-1.12, 2.79, -0.21], "O241": [2.43, -1.58, -0.86], "Hf167": [0.98, -3.0, -1.05], "Zn37": [-0.13, 0.44, -3.32], "Hf161": [-1.83, -2.69, 0.86], "Hf158": [-0.17, 3.12, 1.6], "O127": [-1.87, -0.46, -2.95], "Hf162": [-3.28, 0.05, -1.46], "O77": [-2.38, 1.65, 2.15], "Zn26": [-1.6, -2.34, -2.61], "O192": [-0.93, -3.79, -0.67], "O81": [3.65, 1.55, -0.74], "O129": [0.2, -3.08, -2.94], "Hf176": [3.5, -2.35, 0.87], "O190": [2.6, 1.36, -3.25], "O220": [-0.09, 2.4, -3.74], "O137": [0.63, -0.66, -4.72], "O92": [3.62, -0.92, -4.16], "O78": [-2.49, -3.95, -3.11], "In14": [2.35, 0.43, -5.23], "Hf145": [-2.49, -5.07, -1.36], "Zn53": [5.21, 0.18, -3.88], "O122": [2.61, -3.6, -4.88], "Ga9": [4.14, -2.61, -4.5], "O91": [5.36, -3.36, -3.33], "O83": [5.04, -2.64, -6.1]}}, "higher_forms_without_the_electronic_search": {"r²SCAN": [{"eV_higher": 0.4, "net_spin_moment_mu_B": 0, "new_bonds_angstrom": {"Zn46–O245": 2.28, "O71–Hf170": 2.45, "O77–O136": 1.48, "O80–Hf167": 2.1, "O117–Hf175": 2.45, "O117–Si264": 1.66, "O133–Hf144": 2.47, "O136–Si264": 1.75, "Hf145–O192": 2.13, "Hf150–O243": 2.76, "Hf158–O210": 2.08, "Hf161–O199": 2.41, "Hf168–O210": 2.1, "Hf171–O227": 2.64, "Hf176–O241": 2.24, "Hf181–O237": 2.2, "O199–Si264": 1.64, "O213–Si264": 1.6}, "broken_bonds_angstrom": {"Ga9–O241": 4.1, "Zn26–O192": 2.53, "Zn32–O92": 2.84, "Zn37–O210": 4.0, "O72–Hf178": 2.96, "O80–Hf159": 3.47, "O117–Hf167": 3.91, "O136–Hf161": 3.12, "Hf145–O201": 2.92, "Hf146–O224": 3.16, "Hf146–O237": 3.07, "Hf150–O196": 3.19, "Hf168–O218": 3.41, "Hf169–O241": 3.58, "Hf176–O199": 3.89, "Hf178–O237": 3.11, "Hf181–O251": 3.3}}, {"eV_higher": 0.47, "net_spin_moment_mu_B": 0, "new_bonds_angstrom": {"Zn46–O245": 2.22, "O71–Hf170": 2.41, "O77–O184": 1.47, "O80–Hf167": 2.08, "O115–Hf177": 2.78, "O117–Hf175": 2.07, "O133–Hf144": 2.37, "O136–Hf164": 2.68, "O136–Hf168": 2.64, "O136–Si264": 1.65, "Hf145–O192": 2.13, "Hf150–O243": 2.28, "Hf158–O210": 2.05, "Hf161–O199": 2.29, "Hf168–O210": 2.03, "Hf171–O227": 2.44, "Hf176–O241": 2.13, "Hf181–O237": 2.09, "O199–Si264": 1.65, "O213–Si264": 1.6, "O233–Si264": 1.7}, "broken_bonds_angstrom": {"Ga9–O241": 4.3, "Zn26–O192": 2.81, "Zn32–O92": 3.61, "Zn32–O190": 2.93, "Zn36–O243": 2.49, "Zn37–O210": 4.07, "O72–Hf178": 3.29, "O80–Hf159": 3.47, "O117–Hf167": 4.21, "O136–Hf161": 3.12, "Hf146–O224": 3.24, "Hf146–O237": 3.12, "Hf150–O196": 3.34, "Hf168–O218": 3.34, "Hf169–O241": 3.74, "Hf176–O199": 4.0, "Hf178–O237": 3.27, "Hf181–O251": 3.36}}]}}, {"charge": "+1", "formation_energy_eV": {"HSE06": 1.46, "HISS": 0.96, "r²SCAN": 2.53}, "in_HSE06": {"net_spin_moment_mu_B": 1, "atoms": [{"atom": "Si264", "bonds_angstrom": {"O213": 1.607, "O136": 1.649, "O199": 1.661, "O117": 1.686}, "bond_angles_degrees": [96.6, 103.5, 106.1, 113.5, 113.7, 123.6], "iao_charge": 1.69}, {"atom": "O77", "bonds_angstrom": {"Hf164": 2.126, "Hf168": 2.172, "Hf158": 2.397}, "bond_angles_degrees": [90.2, 126.2, 143.5], "iao_charge": -0.47, "iao_charge_in_the_clean_stack": -0.78}, {"atom": "Ga9", "bonds_angstrom": {"O92": 1.8, "O83": 1.836, "O91": 1.845, "O122": 1.852}, "bond_angles_degrees": [103.0, 103.5, 106.9, 107.4, 117.2, 117.4], "iao_charge": 0.98, "iao_charge_in_the_clean_stack": 0.96}, {"atom": "O241", "bonds_angstrom": {"Zn32": 1.943, "Hf167": 2.034, "Hf176": 2.205}, "bond_angles_degrees": [100.0, 126.9, 128.9], "iao_charge": -0.97, "iao_charge_in_the_clean_stack": -0.92}, {"atom": "Zn26", "bonds_angstrom": {"O78": 1.916, "O127": 1.937, "O129": 1.974}, "bond_angles_degrees": [94.4, 117.6, 132.1], "iao_charge": 1.49, "iao_charge_in_the_clean_stack": 1.5}, {"atom": "O192", "bonds_angstrom": {"Hf167": 2.099, "Hf161": 2.116, "Hf145": 2.126}, "bond_angles_degrees": [103.4, 109.9, 146.3], "iao_charge": -0.83, "iao_charge_in_the_clean_stack": -0.91}, {"atom": "Zn32", "bonds_angstrom": {"O241": 1.943, "O190": 2.014, "O81": 2.021, "O117": 2.117}, "bond_angles_degrees": [84.9, 89.3, 104.9, 110.0, 116.5, 146.7], "iao_charge": 1.5, "iao_charge_in_the_clean_stack": 1.52}, {"atom": "O92", "bonds_angstrom": {"Ga9": 1.8, "Zn53": 1.956, "In14": 2.142}, "bond_angles_degrees": [100.2, 109.4, 133.4], "iao_charge": -0.98, "iao_charge_in_the_clean_stack": -1.02}], "new_bonds_angstrom": {"Zn46–O245": 2.29, "O71–Hf170": 2.55, "O80–Hf167": 2.1, "O117–Hf175": 2.45, "O117–Si264": 1.69, "O133–Hf144": 2.55, "O136–Hf168": 2.71, "O136–Si264": 1.65, "Hf145–O192": 2.13, "Hf158–O210": 2.09, "Hf161–O199": 2.32, "Hf168–O210": 2.06, "Hf176–O241": 2.21, "Hf181–O237": 2.31, "O199–Si264": 1.66, "O213–Si264": 1.61}, "broken_bonds_angstrom": {"Ga9–O241": 4.12, "Zn26–O192": 2.45, "Zn32–O92": 3.03, "Zn37–O210": 3.99, "O80–Hf159": 3.4, "O117–Hf167": 3.9, "O136–Hf161": 3.05, "Hf145–O201": 3.01, "Hf146–O224": 2.92, "Hf150–O196": 3.1, "Hf168–O218": 3.25, "Hf169–O241": 3.58, "Hf176–O199": 3.9, "Hf178–O237": 2.84, "Hf181–O251": 3.1}, "largest_move_of_a_host_atom_angstrom": {"within 5 Å": 2.04, "beyond": 0.73}, "hirshfeld_spins": {"O77": 0.71, "O184": 0.13}, "hyperfine_couplings_MHz": [{"atom": "O77", "isotope": "O-17", "isotropic": -54.9, "principal_values": [-300.9, 67.7, 68.6]}, {"atom": "O136", "isotope": "O-17", "isotropic": -45.0, "principal_values": [-77.8, -28.8, -28.3]}, {"atom": "O184", "isotope": "O-17", "isotropic": -24.0, "principal_values": [-74.1, 0.9, 1.2]}, {"atom": "O139", "isotope": "O-17", "isotropic": -3.0, "principal_values": [-9.6, 0.2, 0.3]}], "localised_orbitals": [{"eV": 2.91, "spin": "down", "filling": 0.0, "share_on_the_near_atoms": 0.78, "largest_shares": {"O77": 0.65, "O184": 0.12}}], "included_correction_for_periodic_images_eV": 0.0, "near_atoms_angstrom": {"Si264": [-0.26, 0.21, -0.03], "O199": [-0.12, -1.45, -0.11], "O213": [0.42, 1.1, 1.11], "O117": [0.43, 0.8, -1.46], "O136": [-1.91, 0.26, -0.02], "O233": [-1.18, -1.25, 2.25], "Zn32": [2.44, 0.17, -1.62], "O210": [-1.12, 2.79, -0.28], "O241": [2.46, -1.63, -0.87], "O77": [-2.14, 1.61, 1.81], "Hf161": [-1.85, -2.65, 0.87], "Hf167": [1.01, -3.03, -1.03], "Zn37": [-0.14, 0.42, -3.35], "Hf158": [-0.21, 3.03, 1.59], "O127": [-1.87, -0.48, -2.97], "Hf162": [-3.29, 0.03, -1.49], "Zn26": [-1.57, -2.35, -2.57], "O192": [-0.93, -3.77, -0.68], "O81": [3.66, 1.52, -0.75], "Hf164": [-2.9, -0.08, 2.85], "Hf168": [-3.12, 2.68, 0.19], "O129": [0.23, -3.08, -2.94], "Hf176": [3.52, -2.37, 0.91], "O190": [2.64, 1.31, -3.26], "O92": [3.61, -0.96, -4.17], "O78": [-2.49, -3.95, -3.11], "In14": [2.35, 0.42, -5.23], "Hf145": [-2.48, -5.06, -1.34], "Zn53": [5.18, 0.17, -3.88], "O122": [2.62, -3.63, -4.86], "Ga9": [4.14, -2.65, -4.49], "O91": [5.36, -3.38, -3.33], "O83": [5.03, -2.65, -6.1]}}, "higher_forms_without_the_electronic_search": {"HSE06": [{"eV_higher": 0.19, "net_spin_moment_mu_B": 1, "new_bonds_angstrom": {"Zn28–O241": 2.02, "Zn29–O122": 2.1, "Zn46–O245": 2.27, "O71–Hf170": 2.52, "O77–Hf162": 2.16, "O80–Hf167": 2.13, "O115–Hf177": 2.82, "O117–Hf175": 2.46, "O117–Si264": 1.69, "O133–Hf144": 2.5, "O136–Si264": 1.66, "Hf145–O192": 2.23, "Hf150–O243": 2.42, "Hf158–O210": 2.06, "Hf168–O210": 2.08, "Hf181–O237": 2.25, "O199–Si264": 1.67, "O213–Si264": 1.62}, "broken_bonds_angstrom": {"Ga9–O241": 3.26, "Zn26–O192": 2.57, "Zn28–O230": 2.92, "Zn29–O243": 2.46, "Zn32–O92": 2.76, "Zn37–O210": 3.96, "O72–Hf178": 2.92, "O77–Hf158": 3.59, "O80–Hf159": 3.55, "O117–Hf167": 3.88, "Hf145–O201": 2.88, "Hf146–O224": 3.09, "Hf147–O229": 2.84, "Hf150–O196": 3.3, "Hf168–O218": 3.44, "Hf169–O241": 3.95, "Hf178–O237": 3.04, "Hf181–O251": 3.24}}], "r²SCAN": [{"eV_higher": 0.17, "net_spin_moment_mu_B": 1, "new_bonds_angstrom": {"Zn28–O241": 2.03, "O71–Hf170": 2.63, "O77–Hf162": 2.27, "O80–Hf167": 2.14, "O115–Hf177": 2.81, "O117–Hf175": 2.41, "O117–Si264": 1.7, "O133–Hf144": 2.56, "O136–Si264": 1.66, "Hf145–O192": 2.33, "Hf150–O243": 2.48, "Hf158–O210": 2.06, "Hf168–O210": 2.1, "Hf181–O237": 2.31, "O199–Si264": 1.67, "O213–Si264": 1.62}, "broken_bonds_angstrom": {"Ga9–O241": 3.24, "Zn28–O230": 2.84, "Zn29–O243": 2.44, "Zn32–O92": 2.75, "Zn37–O210": 3.98, "O77–Hf158": 3.52, "O80–Hf159": 3.51, "O117–Hf167": 3.89, "Hf146–O224": 2.9, "Hf150–O196": 3.25, "Hf168–O218": 3.18, "Hf169–O241": 3.97, "Hf178–O237": 2.83, "Hf181–O251": 3.15}}, {"eV_higher": 0.57, "net_spin_moment_mu_B": 1, "new_bonds_angstrom": {"O80–Hf167": 2.11, "O117–Hf175": 2.41, "O117–Si264": 1.69, "O133–Hf144": 2.67, "O136–Si264": 1.66, "Hf145–O192": 2.49, "Hf150–O243": 2.67, "Hf158–O210": 2.11, "Hf168–O210": 2.09, "Hf181–O237": 2.46, "O199–Si264": 1.68, "O213–Si264": 1.6}, "broken_bonds_angstrom": {"Ga9–O241": 3.36, "In21–O137": 2.85, "Zn32–O92": 2.8, "Zn37–O210": 3.95, "O80–Hf159": 3.49, "O117–Hf167": 3.97, "Hf150–O196": 3.22, "Hf168–O218": 3.28, "Hf169–O241": 3.59, "Hf176–O199": 2.86}}, {"eV_higher": 0.91, "net_spin_moment_mu_B": 1, "new_bonds_angstrom": {"O80–Hf167": 2.17, "O117–Si264": 1.79, "O131–Hf175": 2.71, "O136–Si264": 1.7, "Hf176–O241": 2.49, "Hf181–O237": 2.51, "O199–Si264": 1.71, "O210–Si264": 1.72, "O213–Si264": 1.74}, "broken_bonds_angstrom": {"Ga9–O241": 3.17, "O80–Hf159": 3.27, "Hf150–O234": 3.15, "Hf181–O251": 2.91}}]}}, {"charge": "0", "formation_energy_eV": {"HSE06": 2.82, "HISS": 2.81, "r²SCAN": 3.08}, "in_HSE06": {"net_spin_moment_mu_B": 0, "atoms": [{"atom": "Si264", "bonds_angstrom": {"O213": 1.605, "O199": 1.644, "O136": 1.662, "O117": 1.669}, "bond_angles_degrees": [96.6, 105.6, 106.1, 108.9, 115.9, 122.9], "iao_charge": 1.69}, {"atom": "Ga9", "bonds_angstrom": {"O92": 1.802, "O83": 1.841, "O91": 1.842, "O122": 1.848}, "bond_angles_degrees": [101.9, 104.0, 106.0, 107.5, 117.2, 118.2], "iao_charge": 0.97, "iao_charge_in_the_clean_stack": 0.96}, {"atom": "O241", "bonds_angstrom": {"Zn32": 1.946, "Hf167": 2.016, "Hf176": 2.323}, "bond_angles_degrees": [94.8, 122.5, 123.1], "iao_charge": -0.97, "iao_charge_in_the_clean_stack": -0.92}, {"atom": "Zn32", "bonds_angstrom": {"O241": 1.946, "O117": 2.033, "O190": 2.035, "O81": 2.048}, "bond_angles_degrees": [85.2, 89.7, 103.7, 109.8, 118.2, 145.6], "iao_charge": 1.5, "iao_charge_in_the_clean_stack": 1.52}, {"atom": "O92", "bonds_angstrom": {"Ga9": 1.802, "Zn53": 1.964, "In14": 2.149}, "bond_angles_degrees": [100.4, 109.3, 133.5], "iao_charge": -0.99, "iao_charge_in_the_clean_stack": -1.02}, {"atom": "Zn37", "bonds_angstrom": {"O117": 1.968, "O137": 1.974, "O127": 2.001, "O220": 2.023}, "bond_angles_degrees": [98.1, 99.6, 103.4, 112.6, 117.7, 126.4], "iao_charge": 1.49, "iao_charge_in_the_clean_stack": 1.5}, {"atom": "O210", "bonds_angstrom": {"Hf175": 1.933, "Hf168": 2.088, "Hf158": 2.133}, "bond_angles_degrees": [96.8, 112.4, 141.0], "iao_charge": -0.73, "iao_charge_in_the_clean_stack": -0.84}, {"atom": "O80", "bonds_angstrom": {"Hf150": 2.096, "Hf167": 2.112, "Hf176": 2.171}, "bond_angles_degrees": [96.7, 99.7, 116.2], "iao_charge": -0.8, "iao_charge_in_the_clean_stack": -0.8}], "new_bonds_angstrom": {"O80–Hf167": 2.11, "O117–Si264": 1.67, "O133–Hf144": 2.67, "O136–Si264": 1.66, "Hf145–O192": 2.23, "Hf158–O210": 2.13, "Hf161–O199": 2.49, "Hf168–O210": 2.09, "Hf176–O241": 2.32, "O199–Si264": 1.64, "O213–Si264": 1.6}, "broken_bonds_angstrom": {"Ga9–O241": 3.74, "Zn32–O92": 2.85, "Zn37–O210": 3.84, "O80–Hf159": 3.31, "O117–Hf167": 3.59, "Hf145–O201": 3.14, "Hf150–O196": 3.09, "Hf168–O218": 3.32, "Hf169–O241": 3.14, "Hf176–O199": 3.19}, "largest_move_of_a_host_atom_angstrom": {"within 5 Å": 1.89, "beyond": 0.58}, "included_correction_for_periodic_images_eV": -0.03, "near_atoms_angstrom": {"Si264": [0.0, 0.0, 0.0], "O213": [0.48, 1.1, 1.07], "O199": [0.49, -1.54, 0.29], "O136": [-1.6, -0.36, -0.27], "O117": [0.62, 0.5, -1.47], "O233": [-1.21, -0.98, 2.14], "O210": [-1.13, 2.65, -0.35], "Hf161": [-1.78, -2.41, 0.8], "Zn32": [2.59, 0.05, -1.73], "O77": [-2.21, 1.62, 1.68], "Zn37": [-0.11, 0.4, -3.29], "Hf158": [-0.3, 2.91, 1.59], "Hf167": [1.12, -3.04, -1.1], "O241": [2.71, -1.8, -1.14], "Hf162": [-3.25, -0.1, -1.47], "O127": [-1.87, -0.53, -3.03], "O192": [-0.95, -3.36, -0.88], "Hf175": [0.03, 3.33, -1.75], "O81": [3.75, 1.44, -0.79], "Hf168": [-3.13, 2.65, 0.23], "Hf176": [3.49, -2.42, 0.96], "O80": [1.93, -3.89, 0.66], "O220": [-0.14, 2.38, -3.7], "O190": [2.65, 1.31, -3.32], "O137": [0.61, -0.68, -4.78], "O92": [3.61, -0.98, -4.18], "In14": [2.35, 0.39, -5.25], "Hf150": [2.54, 5.25, -0.09], "Zn53": [5.19, 0.14, -3.88], "O122": [2.62, -3.66, -4.9], "Ga9": [4.13, -2.68, -4.49], "O91": [5.34, -3.44, -3.33], "O83": [5.02, -2.65, -6.1]}}, "higher_forms_without_the_electronic_search": {"r²SCAN": [{"eV_higher": 0.05, "net_spin_moment_mu_B": 0, "new_bonds_angstrom": {"O80–Hf167": 2.12, "O117–Si264": 1.68, "O133–Hf144": 2.66, "O136–Si264": 1.67, "Hf145–O192": 2.25, "Hf158–O210": 2.14, "Hf161–O199": 2.55, "Hf168–O210": 2.09, "Hf176–O241": 2.38, "O199–Si264": 1.65, "O213–Si264": 1.61}, "broken_bonds_angstrom": {"Ga9–O241": 3.69, "Zn32–O92": 2.8, "Zn37–O210": 3.86, "O80–Hf159": 3.31, "O117–Hf167": 3.63, "Hf145–O201": 3.07, "Hf150–O196": 3.08, "Hf168–O218": 3.32, "Hf169–O241": 3.11, "Hf176–O199": 3.16}}, {"eV_higher": 0.17, "net_spin_moment_mu_B": 0, "new_bonds_angstrom": {"Zn28–O241": 2.08, "Zn32–O199": 1.98, "Zn37–O241": 2.13, "Zn46–O245": 2.26, "O80–Hf167": 2.23, "O117–Hf175": 2.27, "O117–Si264": 1.66, "O133–Hf144": 2.74, "O136–Si264": 1.61, "Hf150–O243": 2.42, "Hf158–O210": 2.25, "Hf168–O210": 2.23, "Hf181–O237": 2.47, "O210–Si264": 1.7, "O213–Si264": 1.6}, "broken_bonds_angstrom": {"Ga9–O241": 3.6, "Zn28–O230": 2.57, "Zn32–O92": 3.39, "Zn32–O190": 2.71, "Zn36–O243": 2.44, "Zn37–O210": 3.9, "O80–Hf159": 3.37, "O117–Hf167": 4.03, "Hf150–O196": 3.27, "Hf168–O218": 3.13, "Hf169–O241": 4.65, "Hf181–O251": 2.84}}, {"eV_higher": 0.28, "net_spin_moment_mu_B": 0, "new_bonds_angstrom": {"O77–Si264": 1.71, "O82–Hf152": 2.79, "O136–Si264": 1.69, "O210–Si264": 1.75, "O213–Si264": 1.67, "O233–Si264": 1.8}, "broken_bonds_angstrom": {"Zn37–O137": 2.91, "Hf150–O196": 2.89, "Hf153–O200": 2.93, "Hf172–O251": 3.12}}, {"eV_higher": 0.83, "net_spin_moment_mu_B": 0, "new_bonds_angstrom": {"O80–Hf167": 2.19, "O117–Si264": 1.89, "O136–Si264": 1.72, "Hf176–O241": 2.49, "O199–Si264": 1.77, "O210–Si264": 1.75, "O213–Si264": 1.69}, "broken_bonds_angstrom": {"Ga9–O241": 3.16, "O80–Hf159": 3.21, "Hf150–O234": 3.17, "Hf181–O251": 2.9}}]}}], "to_add_to_HSE06's_formation_energies_eV": {"with Hf from amorphous HfO₂ that is in equilibrium with the element O": -10.39}, "charges_tried_and_not_held": {"HSE06": {"−1": "an electron lay in the stack's own empty states, wholly or in part"}, "r²SCAN": {"−1": "an electron lay in the stack's own empty states, wholly or in part"}}, "agreement_of_the_functionals": {"formation_energies_of_one_sign": "2 of 3"}, "run_times": ["r²SCAN relaxation in our DFT code (263 atoms): 108 s on 16 vCPUs (AMD EPYC).", "search of the defect's forms with the learned potential PET-MAD, 2 runs (263 atoms): 353 to 414 s each on 16 vCPUs (AMD EPYC).", "r²SCAN single point with a search for lower states in our DFT code (263 atoms): 173 s on 32 vCPUs (AMD EPYC).", "r²SCAN rough single points on the proposed forms in our DFT code, 4 runs (263 atoms): 121 to 301 s each on 16 vCPUs (AMD EPYC, Intel Xeon, Intel Xeon 6975P-C).", "r²SCAN relaxation in our DFT code, 28 runs (263 atoms): 15 to 57 s each on one H100.", "relaxations with a learned potential, and not DFT, 6 runs (263 atoms): 5 to 17 s each on one shared H100.", "r²SCAN single point with a search for lower states in our DFT code, 4 runs (263 atoms): 19 to 20 s each on one H100.", "HSE06 relaxation in our DFT code, 2 runs (263 to 526 atoms): 42 to 44 s each on one H200.", "HSE06 single point with a search for lower states in our DFT code (263 atoms): 1,211 s on 32 vCPUs (AMD EPYC).", "HSE06 relaxation in our DFT code, 9 runs (263 to 526 atoms): 23 to 274 s each on one H100.", "HSE06 single point with a search for lower states in our DFT code, 5 runs (263 atoms): 64 to 185 s each on one H100.", "HISS single point with a search for lower states in our DFT code, 3 runs (263 atoms): 83 to 102 s each on one H100.", "HISS single point with a search for lower states in our DFT code (263 atoms): 1,617 s on 32 vCPUs (AMD EPYC).", "TASK single point with a search for lower states in our DFT code, 3 runs (263 atoms): 19 to 21 s each on one H100.", "TASK single point with a search for lower states in our DFT code (263 atoms): 174 s on 32 vCPUs (AMD EPYC)."]}